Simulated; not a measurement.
{"series": "A molecule breaks one of a surface atom's bonds (the etchant: COF₂; the proton's relay: none; the surface: α-cristobalite SiO₂(101) with 4.9 single silanols per nm²; the site: 1; the atom's end groups at first: F; the kind of bond: one to the solid; the earlier steps' gas: HF)", "what_changes": "the number of earlier steps on that atom", "about": "These values are gathered from the members' own records, and the series may have further members that aren't given here. A pair of members is compared in the methods that have both. The methods disagree on it if two put it in opposite orders, each by more than any stated margin, and it's otherwise too close to tell if one is within that margin. Signs are counted likewise. A percentage is null where the mean size is within the margin. Agreement between methods doesn't show that they're right.", "quantities": [{"quantity": "the barrier from the lowest earlier minimum on the surface to the saddle, in eV", "methods_and_checks": ["Plane-wave PAW DFT on slabs in VASP 6.6.1, with no zero-point terms. A learned potential proposed the structures, r²SCAN+rVV10 converged them, and any other method is a single point on those. Where 17 saddles from the same search were set against experiments, mostly for small molecules on silicon and metals, r²SCAN+rVV10's energy from the gas was off by 0.38 eV on average (70% of their mean size), and too low in 16. Against seven measured activation energies of eliminations from silanes, halodisilanes and germanes in the gas, r²SCAN+rVV10 with zero-point terms was off by 0.18 eV on average (8%), and missed our mark on the changes between like reactions (0.28 eV off, or about 100% of their mean size). On those molecules ωB97M-V (7%) and CCSD(T) (5%) met our marks. The highest step of one atom's removal didn't predict the measured activation energies of eight whole etches of Si and SiO₂, and missed our mark. Three of those, all by halogens or their atoms, had a stage for which no path to a stable product was found, and the other five were off by 0.8 eV on average (about 80%). These checks, and any counts of repeated searches, are from calculations in our DFT code, another code. The quickest 26 of 28 steps that were searched afresh in both codes had the same sort of outcome, though in one a search found only a part of the path. Their r²SCAN+rVV10 barriers and other energies differed by a mean 0.018 eV (under 2%), and by at most 0.05 eV but for two reaction energies (0.13 and 0.28 eV), whose searches probably found different products. The other 2 weren't compared. RPBE has no dispersion term, so can put a state that dispersion binds, as it does a large adsorbed molecule, far too high. The methods' agreement is therefore also counted without it. A value “on a cluster” is a hybrid's on the slab, corrected to the named method on a cluster that is cut from it, and so isn't independent of that hybrid's."], "members": [{"member": "0, (*O)₃SiF, bond to *O (a back bond)", "r²SCAN+rVV10": 1.91, "CCSD(T) on a cluster": 2.19, "HSE06-D3(BJ)": 2.12, "rev-vdW-DF2": 1.83, "RPBE": 2.2, "ωB97M-V on a cluster": 2.05}, {"member": "1, (*O)₂SiF₂, bond to *O (a back bond)", "r²SCAN+rVV10": 1.95, "CCSD(T) on a cluster": 2.29, "HSE06-D3(BJ)": 2.24, "rev-vdW-DF2": 1.85, "RPBE": 2.24, "ωB97M-V on a cluster": 2.16}, {"member": "2, (*O)SiF₃, bond to *O (a back bond)", "r²SCAN+rVV10": 2.17, "HSE06-D3(BJ)": 2.63, "rev-vdW-DF2": 2.29, "RPBE": 3.62, "ωB97M-V on a cluster": 2.46}], "agreement": {"margin": 0.03, "all methods but CCSD(T) on a cluster and RPBE and ωB97M-V on a cluster": {"on_each_member's_sign": {"agree": 3, "disagree": 0}, "on_each_pair's_order": {"agree": 2, "disagree": 0, "too_close_to_tell": 1}}, "all methods": {"on_each_member's_sign": {"agree": 3, "disagree": 0}, "on_each_pair's_order": {"agree": 2, "disagree": 0, "too_close_to_tell": 1}}, "HSE06-D3(BJ) against r²SCAN+rVV10": {"on_each_member's_sign": {"agree": 3, "disagree": 0}, "on_each_pair's_order": {"agree": 3, "disagree": 0}, "mean_difference": 0.32, "mean_absolute_difference_as_percent_of_the_mean_size": 15.9, "mean_absolute_difference_in_changes_between_members_as_percent_of_their_mean_size": 96.2}, "rev-vdW-DF2 against r²SCAN+rVV10": {"on_each_member's_sign": {"agree": 3, "disagree": 0}, "on_each_pair's_order": {"agree": 2, "disagree": 0, "too_close_to_tell": 1}, "mean_difference": -0.02, "mean_absolute_difference_as_percent_of_the_mean_size": 5.0, "mean_absolute_difference_in_changes_between_members_as_percent_of_their_mean_size": 84.6}, "RPBE against r²SCAN+rVV10": {"on_each_member's_sign": {"agree": 3, "disagree": 0}, "on_each_pair's_order": {"agree": 3, "disagree": 0}, "mean_difference": 0.677, "mean_absolute_difference_as_percent_of_the_mean_size": 33.7, "mean_absolute_difference_in_changes_between_members_as_percent_of_their_mean_size": 446.2}, "ωB97M-V on a cluster against r²SCAN+rVV10": {"on_each_member's_sign": {"agree": 3, "disagree": 0}, "on_each_pair's_order": {"agree": 3, "disagree": 0}, "mean_difference": 0.213, "mean_absolute_difference_as_percent_of_the_mean_size": 10.6, "mean_absolute_difference_in_changes_between_members_as_percent_of_their_mean_size": 57.7}, "CCSD(T) on a cluster against r²SCAN+rVV10": {"on_each_member's_sign": {"agree": 2, "disagree": 0}, "on_each_pair's_order": {"agree": 1, "disagree": 0}, "mean_difference": 0.31, "mean_absolute_difference_as_percent_of_the_mean_size": 16.1, "mean_absolute_difference_in_changes_between_members_as_percent_of_their_mean_size": 150.0}}}, {"quantity": "the largest rise on the whole way from the reactants to the products, any desorption included, in eV", "methods_and_checks": ["Plane-wave PAW DFT on slabs in VASP 6.6.1, with no zero-point terms. A learned potential proposed the structures, r²SCAN+rVV10 converged them, and any other method is a single point on those. Where 17 saddles from the same search were set against experiments, mostly for small molecules on silicon and metals, r²SCAN+rVV10's energy from the gas was off by 0.38 eV on average (70% of their mean size), and too low in 16. Against seven measured activation energies of eliminations from silanes, halodisilanes and germanes in the gas, r²SCAN+rVV10 with zero-point terms was off by 0.18 eV on average (8%), and missed our mark on the changes between like reactions (0.28 eV off, or about 100% of their mean size). On those molecules ωB97M-V (7%) and CCSD(T) (5%) met our marks. The highest step of one atom's removal didn't predict the measured activation energies of eight whole etches of Si and SiO₂, and missed our mark. Three of those, all by halogens or their atoms, had a stage for which no path to a stable product was found, and the other five were off by 0.8 eV on average (about 80%). These checks, and any counts of repeated searches, are from calculations in our DFT code, another code. The quickest 26 of 28 steps that were searched afresh in both codes had the same sort of outcome, though in one a search found only a part of the path. Their r²SCAN+rVV10 barriers and other energies differed by a mean 0.018 eV (under 2%), and by at most 0.05 eV but for two reaction energies (0.13 and 0.28 eV), whose searches probably found different products. The other 2 weren't compared. RPBE has no dispersion term, so can put a state that dispersion binds, as it does a large adsorbed molecule, far too high. The methods' agreement is therefore also counted without it. A value “on a cluster” is a hybrid's on the slab, corrected to the named method on a cluster that is cut from it, and so isn't independent of that hybrid's."], "members": [{"member": "0, (*O)₃SiF, bond to *O (a back bond)", "r²SCAN+rVV10": 1.91, "CCSD(T) on a cluster": 2.19, "HSE06-D3(BJ)": 2.12, "rev-vdW-DF2": 1.83, "RPBE": 2.2, "ωB97M-V on a cluster": 2.05}, {"member": "1, (*O)₂SiF₂, bond to *O (a back bond)", "r²SCAN+rVV10": 1.95, "CCSD(T) on a cluster": 2.29, "HSE06-D3(BJ)": 2.24, "rev-vdW-DF2": 1.85, "RPBE": 2.24, "ωB97M-V on a cluster": 2.16}, {"member": "2, (*O)SiF₃, bond to *O (a back bond)", "r²SCAN+rVV10": 2.17, "HSE06-D3(BJ)": 2.63, "rev-vdW-DF2": 2.29, "RPBE": 3.71, "ωB97M-V on a cluster": 2.46}], "agreement": {"margin": 0.03, "all methods but CCSD(T) on a cluster and RPBE and ωB97M-V on a cluster": {"on_each_member's_sign": {"agree": 3, "disagree": 0}, "on_each_pair's_order": {"agree": 2, "disagree": 0, "too_close_to_tell": 1}}, "all methods": {"on_each_member's_sign": {"agree": 3, "disagree": 0}, "on_each_pair's_order": {"agree": 2, "disagree": 0, "too_close_to_tell": 1}}, "HSE06-D3(BJ) against r²SCAN+rVV10": {"on_each_member's_sign": {"agree": 3, "disagree": 0}, "on_each_pair's_order": {"agree": 3, "disagree": 0}, "mean_difference": 0.32, "mean_absolute_difference_as_percent_of_the_mean_size": 15.9, "mean_absolute_difference_in_changes_between_members_as_percent_of_their_mean_size": 96.2}, "rev-vdW-DF2 against r²SCAN+rVV10": {"on_each_member's_sign": {"agree": 3, "disagree": 0}, "on_each_pair's_order": {"agree": 2, "disagree": 0, "too_close_to_tell": 1}, "mean_difference": -0.02, "mean_absolute_difference_as_percent_of_the_mean_size": 5.0, "mean_absolute_difference_in_changes_between_members_as_percent_of_their_mean_size": 84.6}, "RPBE against r²SCAN+rVV10": {"on_each_member's_sign": {"agree": 3, "disagree": 0}, "on_each_pair's_order": {"agree": 3, "disagree": 0}, "mean_difference": 0.707, "mean_absolute_difference_as_percent_of_the_mean_size": 35.2, "mean_absolute_difference_in_changes_between_members_as_percent_of_their_mean_size": 480.8}, "ωB97M-V on a cluster against r²SCAN+rVV10": {"on_each_member's_sign": {"agree": 3, "disagree": 0}, "on_each_pair's_order": {"agree": 3, "disagree": 0}, "mean_difference": 0.213, "mean_absolute_difference_as_percent_of_the_mean_size": 10.6, "mean_absolute_difference_in_changes_between_members_as_percent_of_their_mean_size": 57.7}, "CCSD(T) on a cluster against r²SCAN+rVV10": {"on_each_member's_sign": {"agree": 2, "disagree": 0}, "on_each_pair's_order": {"agree": 1, "disagree": 0}, "mean_difference": 0.31, "mean_absolute_difference_as_percent_of_the_mean_size": 16.1, "mean_absolute_difference_in_changes_between_members_as_percent_of_their_mean_size": 150.0}}}, {"quantity": "the saddle's energy from the gas, in eV", "methods_and_checks": ["Plane-wave PAW DFT on slabs in VASP 6.6.1, with no zero-point terms. A learned potential proposed the structures, r²SCAN+rVV10 converged them, and any other method is a single point on those. Where 17 saddles from the same search were set against experiments, mostly for small molecules on silicon and metals, r²SCAN+rVV10's energy from the gas was off by 0.38 eV on average (70% of their mean size), and too low in 16. Against seven measured activation energies of eliminations from silanes, halodisilanes and germanes in the gas, r²SCAN+rVV10 with zero-point terms was off by 0.18 eV on average (8%), and missed our mark on the changes between like reactions (0.28 eV off, or about 100% of their mean size). On those molecules ωB97M-V (7%) and CCSD(T) (5%) met our marks. The highest step of one atom's removal didn't predict the measured activation energies of eight whole etches of Si and SiO₂, and missed our mark. Three of those, all by halogens or their atoms, had a stage for which no path to a stable product was found, and the other five were off by 0.8 eV on average (about 80%). These checks, and any counts of repeated searches, are from calculations in our DFT code, another code. The quickest 26 of 28 steps that were searched afresh in both codes had the same sort of outcome, though in one a search found only a part of the path. Their r²SCAN+rVV10 barriers and other energies differed by a mean 0.018 eV (under 2%), and by at most 0.05 eV but for two reaction energies (0.13 and 0.28 eV), whose searches probably found different products. The other 2 weren't compared. RPBE has no dispersion term, so can put a state that dispersion binds, as it does a large adsorbed molecule, far too high. The methods' agreement is therefore also counted without it. A value “on a cluster” is a hybrid's on the slab, corrected to the named method on a cluster that is cut from it, and so isn't independent of that hybrid's."], "members": [{"member": "0, (*O)₃SiF, bond to *O (a back bond)", "r²SCAN+rVV10": 1.42, "CCSD(T) on a cluster": 1.77, "HSE06-D3(BJ)": 1.7, "rev-vdW-DF2": 1.42, "RPBE": 2.17, "ωB97M-V on a cluster": 1.63}, {"member": "1, (*O)₂SiF₂, bond to *O (a back bond)", "r²SCAN+rVV10": 1.49, "CCSD(T) on a cluster": 1.88, "HSE06-D3(BJ)": 1.83, "rev-vdW-DF2": 1.49, "RPBE": 2.24, "ωB97M-V on a cluster": 1.76}, {"member": "2, (*O)SiF₃, bond to *O (a back bond)", "r²SCAN+rVV10": 1.77, "HSE06-D3(BJ)": 2.31, "rev-vdW-DF2": 1.98, "RPBE": 3.71, "ωB97M-V on a cluster": 2.15}], "agreement": {"margin": 0.03, "all methods but CCSD(T) on a cluster and RPBE and ωB97M-V on a cluster": {"on_each_member's_sign": {"agree": 3, "disagree": 0}, "on_each_pair's_order": {"agree": 3, "disagree": 0}}, "all methods": {"on_each_member's_sign": {"agree": 3, "disagree": 0}, "on_each_pair's_order": {"agree": 3, "disagree": 0}}, "HSE06-D3(BJ) against r²SCAN+rVV10": {"on_each_member's_sign": {"agree": 3, "disagree": 0}, "on_each_pair's_order": {"agree": 3, "disagree": 0}, "mean_difference": 0.387, "mean_absolute_difference_as_percent_of_the_mean_size": 24.8, "mean_absolute_difference_in_changes_between_members_as_percent_of_their_mean_size": 74.3}, "rev-vdW-DF2 against r²SCAN+rVV10": {"on_each_member's_sign": {"agree": 3, "disagree": 0}, "on_each_pair's_order": {"agree": 3, "disagree": 0}, "mean_difference": 0.07, "mean_absolute_difference_as_percent_of_the_mean_size": 4.5, "mean_absolute_difference_in_changes_between_members_as_percent_of_their_mean_size": 60.0}, "RPBE against r²SCAN+rVV10": {"on_each_member's_sign": {"agree": 3, "disagree": 0}, "on_each_pair's_order": {"agree": 3, "disagree": 0}, "mean_difference": 1.15, "mean_absolute_difference_as_percent_of_the_mean_size": 73.5, "mean_absolute_difference_in_changes_between_members_as_percent_of_their_mean_size": 340.0}, "ωB97M-V on a cluster against r²SCAN+rVV10": {"on_each_member's_sign": {"agree": 3, "disagree": 0}, "on_each_pair's_order": {"agree": 3, "disagree": 0}, "mean_difference": 0.287, "mean_absolute_difference_as_percent_of_the_mean_size": 18.4, "mean_absolute_difference_in_changes_between_members_as_percent_of_their_mean_size": 48.6}, "CCSD(T) on a cluster against r²SCAN+rVV10": {"on_each_member's_sign": {"agree": 2, "disagree": 0}, "on_each_pair's_order": {"agree": 1, "disagree": 0}, "mean_difference": 0.37, "mean_absolute_difference_as_percent_of_the_mean_size": 25.4, "mean_absolute_difference_in_changes_between_members_as_percent_of_their_mean_size": 57.1}}}, {"quantity": "the adsorption energy, in eV", "methods_and_checks": ["Plane-wave PAW DFT on slabs in VASP 6.6.1, with no zero-point terms. A learned potential proposed the structures, r²SCAN+rVV10 converged them, and any other method is a single point on those. Where 17 saddles from the same search were set against experiments, mostly for small molecules on silicon and metals, r²SCAN+rVV10's energy from the gas was off by 0.38 eV on average (70% of their mean size), and too low in 16. Against seven measured activation energies of eliminations from silanes, halodisilanes and germanes in the gas, r²SCAN+rVV10 with zero-point terms was off by 0.18 eV on average (8%), and missed our mark on the changes between like reactions (0.28 eV off, or about 100% of their mean size). On those molecules ωB97M-V (7%) and CCSD(T) (5%) met our marks. The highest step of one atom's removal didn't predict the measured activation energies of eight whole etches of Si and SiO₂, and missed our mark. Three of those, all by halogens or their atoms, had a stage for which no path to a stable product was found, and the other five were off by 0.8 eV on average (about 80%). These checks, and any counts of repeated searches, are from calculations in our DFT code, another code. The quickest 26 of 28 steps that were searched afresh in both codes had the same sort of outcome, though in one a search found only a part of the path. Their r²SCAN+rVV10 barriers and other energies differed by a mean 0.018 eV (under 2%), and by at most 0.05 eV but for two reaction energies (0.13 and 0.28 eV), whose searches probably found different products. The other 2 weren't compared. RPBE has no dispersion term, so can put a state that dispersion binds, as it does a large adsorbed molecule, far too high. The methods' agreement is therefore also counted without it. A value “on a cluster” is a hybrid's on the slab, corrected to the named method on a cluster that is cut from it, and so isn't independent of that hybrid's."], "members": [{"member": "0, (*O)₃SiF, bond to *O (a back bond)", "r²SCAN+rVV10": -0.49, "CCSD(T) on a cluster": -0.43, "HSE06-D3(BJ)": -0.43, "rev-vdW-DF2": -0.41, "RPBE": -0.03, "ωB97M-V on a cluster": -0.42}, {"member": "1, (*O)₂SiF₂, bond to *O (a back bond)", "r²SCAN+rVV10": -0.46, "CCSD(T) on a cluster": -0.4, "HSE06-D3(BJ)": -0.41, "rev-vdW-DF2": -0.36, "RPBE": 0.01, "ωB97M-V on a cluster": -0.4}, {"member": "2, (*O)SiF₃, bond to *O (a back bond)", "r²SCAN+rVV10": -0.4, "HSE06-D3(BJ)": -0.32, "rev-vdW-DF2": -0.31, "RPBE": 0.09, "ωB97M-V on a cluster": -0.31}], "agreement": {"margin": 0.03, "all methods but CCSD(T) on a cluster and RPBE and ωB97M-V on a cluster": {"on_each_member's_sign": {"agree": 3, "disagree": 0}, "on_each_pair's_order": {"agree": 2, "disagree": 0, "too_close_to_tell": 1}}, "all methods": {"on_each_member's_sign": {"agree": 0, "disagree": 1, "too_close_to_tell": 2}, "on_each_pair's_order": {"agree": 2, "disagree": 0, "too_close_to_tell": 1}}, "HSE06-D3(BJ) against r²SCAN+rVV10": {"on_each_member's_sign": {"agree": 3, "disagree": 0}, "on_each_pair's_order": {"agree": 2, "disagree": 0, "too_close_to_tell": 1}, "mean_difference": 0.0633, "mean_absolute_difference_as_percent_of_the_mean_size": 14.1, "mean_absolute_difference_in_changes_between_members_as_percent_of_their_mean_size": 33.3}, "rev-vdW-DF2 against r²SCAN+rVV10": {"on_each_member's_sign": {"agree": 3, "disagree": 0}, "on_each_pair's_order": {"agree": 2, "disagree": 0, "too_close_to_tell": 1}, "mean_difference": 0.09, "mean_absolute_difference_as_percent_of_the_mean_size": 20.0, "mean_absolute_difference_in_changes_between_members_as_percent_of_their_mean_size": 22.2}, "RPBE against r²SCAN+rVV10": {"on_each_member's_sign": {"agree": 0, "disagree": 1, "too_close_to_tell": 2}, "on_each_pair's_order": {"agree": 2, "disagree": 0, "too_close_to_tell": 1}, "mean_difference": 0.473, "mean_absolute_difference_as_percent_of_the_mean_size": 105.2, "mean_absolute_difference_in_changes_between_members_as_percent_of_their_mean_size": 33.3}, "ωB97M-V on a cluster against r²SCAN+rVV10": {"on_each_member's_sign": {"agree": 3, "disagree": 0}, "on_each_pair's_order": {"agree": 2, "disagree": 0, "too_close_to_tell": 1}, "mean_difference": 0.0733, "mean_absolute_difference_as_percent_of_the_mean_size": 16.3, "mean_absolute_difference_in_changes_between_members_as_percent_of_their_mean_size": 33.3}, "CCSD(T) on a cluster against r²SCAN+rVV10": {"on_each_member's_sign": {"agree": 2, "disagree": 0}, "on_each_pair's_order": {"agree": 0, "disagree": 0, "too_close_to_tell": 1}, "mean_difference": 0.06, "mean_absolute_difference_as_percent_of_the_mean_size": 12.6, "mean_absolute_difference_in_changes_between_members_as_percent_of_their_mean_size": null}}}, {"quantity": "the reaction energy, in eV", "methods_and_checks": ["Plane-wave PAW DFT on slabs in VASP 6.6.1, with no zero-point terms. A learned potential proposed the structures, r²SCAN+rVV10 converged them, and any other method is a single point on those. Where 17 saddles from the same search were set against experiments, mostly for small molecules on silicon and metals, r²SCAN+rVV10's energy from the gas was off by 0.38 eV on average (70% of their mean size), and too low in 16. Against seven measured activation energies of eliminations from silanes, halodisilanes and germanes in the gas, r²SCAN+rVV10 with zero-point terms was off by 0.18 eV on average (8%), and missed our mark on the changes between like reactions (0.28 eV off, or about 100% of their mean size). On those molecules ωB97M-V (7%) and CCSD(T) (5%) met our marks. The highest step of one atom's removal didn't predict the measured activation energies of eight whole etches of Si and SiO₂, and missed our mark. Three of those, all by halogens or their atoms, had a stage for which no path to a stable product was found, and the other five were off by 0.8 eV on average (about 80%). These checks, and any counts of repeated searches, are from calculations in our DFT code, another code. The quickest 26 of 28 steps that were searched afresh in both codes had the same sort of outcome, though in one a search found only a part of the path. Their r²SCAN+rVV10 barriers and other energies differed by a mean 0.018 eV (under 2%), and by at most 0.05 eV but for two reaction energies (0.13 and 0.28 eV), whose searches probably found different products. The other 2 weren't compared. RPBE has no dispersion term, so can put a state that dispersion binds, as it does a large adsorbed molecule, far too high. The methods' agreement is therefore also counted without it. A value “on a cluster” is a hybrid's on the slab, corrected to the named method on a cluster that is cut from it, and so isn't independent of that hybrid's."], "members": [{"member": "0, (*O)₃SiF, bond to *O (a back bond)", "note": "It's to the lowest product found. The path's own is -0.01 eV in r²SCAN+rVV10.", "r²SCAN+rVV10": -0.22, "HSE06-D3(BJ)": -0.05, "rev-vdW-DF2": -0.01, "RPBE": 0.77}, {"member": "1, (*O)₂SiF₂, bond to *O (a back bond)", "note": "It's to the lowest product found, which is at another bond or site than the path. The path's own is -0.29 eV in r²SCAN+rVV10.", "r²SCAN+rVV10": -0.63, "HSE06-D3(BJ)": -0.45, "rev-vdW-DF2": -0.5, "RPBE": 0.14}, {"member": "2, (*O)SiF₃, bond to *O (a back bond)", "note": "It's to the lowest product found. The path's own is -0.31 eV in r²SCAN+rVV10.", "r²SCAN+rVV10": -0.4, "HSE06-D3(BJ)": -0.32, "rev-vdW-DF2": -0.4, "RPBE": -0.52}], "agreement": {"margin": 0.03, "all methods but RPBE": {"on_each_member's_sign": {"agree": 2, "disagree": 0, "too_close_to_tell": 1}, "on_each_pair's_order": {"agree": 3, "disagree": 0}}, "all methods": {"on_each_member's_sign": {"agree": 1, "disagree": 2}, "on_each_pair's_order": {"agree": 2, "disagree": 1}}, "HSE06-D3(BJ) against r²SCAN+rVV10": {"on_each_member's_sign": {"agree": 3, "disagree": 0}, "on_each_pair's_order": {"agree": 3, "disagree": 0}, "mean_difference": 0.143, "mean_absolute_difference_as_percent_of_the_mean_size": 34.4, "mean_absolute_difference_in_changes_between_members_as_percent_of_their_mean_size": 24.4}, "rev-vdW-DF2 against r²SCAN+rVV10": {"on_each_member's_sign": {"agree": 2, "disagree": 0, "too_close_to_tell": 1}, "on_each_pair's_order": {"agree": 3, "disagree": 0}, "mean_difference": 0.113, "mean_absolute_difference_as_percent_of_the_mean_size": 27.2, "mean_absolute_difference_in_changes_between_members_as_percent_of_their_mean_size": 51.2}, "RPBE against r²SCAN+rVV10": {"on_each_member's_sign": {"agree": 1, "disagree": 2}, "on_each_pair's_order": {"agree": 2, "disagree": 1}, "mean_difference": 0.547, "mean_absolute_difference_as_percent_of_the_mean_size": 150.4, "mean_absolute_difference_in_changes_between_members_as_percent_of_their_mean_size": 270.7}}}]}